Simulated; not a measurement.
{"formula": "Zr4PSe5", "space_group": "C2/m", "property": "surface energy and work function", "of": {"face": "(0 0 1)", "termination": "half a plane of Se, with Se at 1.26 Å and Zr at 1.98 Å beneath it as cut"}, "method": {"name": "r²SCAN on a slab", "program": "dft", "known_error": "In our r²SCAN tests, work functions were 0.2 eV too low on average and up to 0.7 (37 faces of 16 crystals), and five elements' mean surface energies within 21% of measurement; compounds' are untested."}, "notes": ["The surface stress is rough: in our test on one face of a metal, it went from 0.8 to 1.9 N/m with the mesh and the thickness.", "The cut leaves half of one plane on each side, and a face that ends in a whole plane can have very different values.", "The cut breaks 6.4 Zr–Se (2.77 Å) bonds per nm², for the two new faces together.", "The slab is bare and stoichiometric. A learned potential (PET-OMat) chose its cut and starting positions, from which r²SCAN relaxed it. A reconstruction may have been missed, and no other thickness was tried."], "caution": "Some of these results are doubtful; see the notes after them.", "structure": {"cell": {"a": 16.545, "b": 3.764, "c": 7.622, "beta": 102.28}, "sites": [["Zr", "4i", 0.1591, 0, 0.0794], ["Zr", "4i", 0.4993, 0, 0.7658], ["P", "2a", 0, 0, 0], ["Se", "2c", 0, 0, 0.5], ["Se", "4i", 0.3301, 0, 0.177], ["Se", "4i", 0.3341, 0, 0.6689]], "relaxed_in": "r²SCAN", "starting_structure": "a calculated one from the Alexandria database", "slab": {"atoms": 40, "thickness_A": 14.9, "surface_cell": {"a": 7.53, "b": 8.48, "gamma": 77.2}}}, "values": {"surface_energy_J_per_m2": 0.37, "work_function_eV": 5.28, "tensile_surface_stress_averaged_over_directions_N_per_m": -0.5, "outer_atoms_move_out_from_slab_middle_A": {"Se": -0.05}}, "ground_state": {"method": "r²SCAN", "program": "dft", "energy_above_hull_meV_per_atom": 32, "magnetic_order": "none"}, "notes_on_the_results": {"notes": ["The atoms of so soft a crystal can stay where the learned potential left them, with forces under the limit, so the outer atoms' moves are unsure."]}, "run_times": {"this_property": ["The learned potential PET-OMat, first guess at the structure, which DFT may not use (10 atoms): 10 s on 4 vCPUs (AMD EPYC).", "The learned potential PET-OMat, screening and relaxations of candidate slabs, 3 runs (at most 112 atoms): from 77 s (1 face) to 4.2 min (17 faces) on 16 vCPUs (Intel Xeon), summing to 7.8 min.", "r²SCAN relaxation in a fixed cell, 3 runs (cell with vacuum): from 68 s (20 atoms, 50 k-points, 4 steps) to 1.8 min (30 atoms, 30 k-points, 5 steps) on 16 vCPUs (Intel Xeon), summing to 4.3 min.", "r²SCAN single point, 6 runs: from 28 s (10 atoms, 1,080 k-points) to 2.1 min (20 atoms, 504 k-points) on 16 vCPUs, summing to 6.9 min.", "r²SCAN single point with band energies (40 atoms, 56 k-points, bands at 20 k-points, cell with vacuum): 3.5 min on 16 vCPUs (Intel Xeon).", "Together these used 6.0 vCPU-hours.", "These runs were for 3 cuts of its faces together."]}}